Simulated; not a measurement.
{"formula": "EuB2O4", "space_group": "Pbcn", "property": "a calculation that gave no result", "of": {"calculation": "magnetocrystalline anisotropy", "settings": {"functional": "r2SCAN", "self-consistent": true}}, "method": {"name": "magnetocrystalline anisotropy, for the crystal as relaxed in r²SCAN", "program": "dft"}, "notes": ["The remaining notes are on the crystal's structure and ground state.", "r²SCAN can make the volume of a compound of divalent Eu 5% too small.", "r²SCAN puts europium's filled 4f states too high, so the real gap may be much wider than r²SCAN's.", "r²SCAN can choose the wrong magnetic order, or give one to a crystal that really has none."], "caution": "The crystal's structure or ground state is in some doubt; see the notes after the results.", "structure": {"cell": {"a": 12.044, "b": 4.34, "c": 6.533}, "sites": [["Eu", "4c", 0, 0.2373, 0.25], ["B", "8d", 0.1944, 0.3281, 0.6271], ["O", "8d", 0.0911, 0.2329, 0.5949], ["O", "8d", 0.2111, 0.3525, 0.1479]], "relaxed_in": "r²SCAN", "starting_structure": "a measured one from the Crystallography Open Database"}, "ground_state": {"method": "r²SCAN", "program": "dft", "energy_above_hull_meV_per_atom": 11, "magnetic_order": "ferromagnetic", "kind_of_order_is_decided_in_this_method": false}, "notes_on_the_results": {"notes": ["The anisotropy is not settled, since the spins' response to spin–orbit coupling comes out unstable. An unstable response may be the method's fault, or the calculated collinear order may be no minimum.", "The remaining notes are on the crystal's structure and ground state.", "Going by its formulas, the lowest mixture of competing phases holds more trivalent Eu than the crystal does. r²SCAN binds that ion too weakly, and so puts the crystal too low against that mixture.", "The magnetic order is undecided, since the lowest states are too close to rank with confidence.", "The gap depends on the order: in r²SCAN and on the same k-points, another state, with opposed spins and no net moment, has a gap that is 0.09 eV wider."]}, "run_times": {"this_calculation": ["r²SCAN single point with force-theorem magnetic anisotropy, stopped by an error, 3 runs (28 atoms, 48 k-points, spin-polarised): 46 to 99 s each on 16 vCPUs (AMD EPYC), summing to 3.6 min."]}}